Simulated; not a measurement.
{"formula": "AuCrO2", "space_group": "R-3m", "property": "magnetic ground state among collinear orders", "method": {"name": "r²SCAN+U (U = 1 eV on Cr)", "program": "dft", "known_error": "On oxides and halides with a U in our tests, it told rightly whether a magnet has a net moment or is an antiferromagnet in 158 of 184, missed measured ordered moments by 0.3 μB on average, and gave an order to 10 of 11 that really have none. Its competing phases and elements may have used any of our builds. Put on one zero, their energies agreed within 0.13 meV per atom in nine of ten, but about one magnetic run in fifty ended in another state."}, "notes": ["The moments are spins alone, and a site's is that within a sphere whose radius is about 0.4 of its atom's shortest bond.", "The values with spin–orbit coupling rest on a further run, with no atom moved and the spins started along c. All the others leave it out.", "In our tests on oxides, the gap in r²SCAN with a U missed measured ones by 0.5 eV on average, and was about as often too wide as too narrow.", "With spin–orbit coupling a gap in r²SCAN+U is usually too narrow, so it needn't be nearer the real one than the gap without."], "caution": "Some of these results are doubtful; see the notes after them.", "values": {"magnetic_order": "antiferromagnetic", "kind_of_order_is_decided_in_this_method": true, "net_moment_μB_per_formula_unit": 0.0, "site_moments_μB": {"Cr": [2.48, -2.48]}, "with_spin_orbit": {"sizes_of_spin_moments_μB": {"Cr": 2.48}}, "without_it_on_the_same_k_points": {"sizes_of_spin_moments_μB": {"Cr": 2.48}}, "list_of_orders": [{"order": "the ground state's order (spins opposed in none of the Cr–Cr pairs at 3.02 Å, none at 5.23 Å and all at 6.35 Å)", "energy_meV_per_magnetic_atom": -4.2}, {"order": "parallel spins", "energy_meV_per_magnetic_atom": 0}, {"order": "spins opposed in 1/3 of the Cr–Cr pairs at 3.02 Å, 2/3 at 5.23 Å and 1/6 at 6.35 Å", "energy_meV_per_magnetic_atom": 2.6}, {"order": "spins opposed in 2/3 of the Cr–Cr pairs at 3.02 Å, 1/3 at 5.23 Å and 1/3 at 6.35 Å", "energy_meV_per_magnetic_atom": 6.7}]}, "structure": {"cell": {"a": 3.019, "c": 18.325}, "sites": [["Au", "3a", 0, 0, 0], ["Cr", "3b", 0, 0, 0.5], ["O", "6c", 0, 0, 0.1133]], "relaxed_in": "r²SCAN+U (U = 1 eV on Cr)", "starting_structure": "a calculated one from the Open Quantum Materials Database"}, "ground_state": {"method": "r²SCAN+U", "program": "dft", "energy_above_hull_meV_per_atom": 0}, "notes_on_the_results": {"notes": ["By their coarse meshes of k-points, the list's energies can be several meV off.", "Spins are parallel out to 6.04 Å, and opposed in all of the Cr–Cr pairs at 6.35 Å and in all at 7.03 Å. The spins form alternating (001) layers, 6.1 Å apart.", "This is the lowest state found from eight collinear starts. The list's distances and energies, per Cr, are from rougher runs with fewer k-points, on the structure relaxed from parallel spins. With the two compared states relaxed and with the full k-points, this state lies 4.2 meV per Cr below parallel spins. The list leaves out further states, from +6.9 up."]}}